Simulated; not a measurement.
{"material": "amorphous SiO₂/largely crystalline HfO₂ with an oxide layer of 75% Ti and 25% Eu", "family": "dipole layers between amorphous silica and largely crystalline hafnia", "design": {"dopant": "Eu", "codopant": "Ti", "share": 75}, "added_cations_1e14_per_cm2": {"Eu": 1.81, "Ti": 5.44}, "method": "Learned potentials made this structure. NEP89 quenched the two films, and PET-MAD relaxed them, and then, with every mass set to 25 u, melted the middle of the stack at 5000 K, held it at 3200 K for 4.5 ps, cooled it to 1400 K in 9 ps and then to 100 K, and relaxed it. r²SCAN in VASP at 420 eV (PAW, Γ point, dipole correction) then relaxed it for up to 12 steps, towards 0.12 eV/Å. Atoms tagged 0 stayed where the potentials put them, and those tagged 2 moved as one body. A threshold shift is the vacuum step of a blank, which is the same stack with a layer of HfO₂, less this stack's. The learned potential is poor for open 4f shells, so it melted Y in place of Eu, and only the DFT relaxation tells the two apart. There Eu is trivalent, with its 4f electrons held in the core, so their levels are left out of the gap. Our DFT code has no PAW file of Eu, Gd or Yb with 4f in the core, so VASP calculated these cells. The undoped ones are our DFT code's.", "check_against_measurements": "This method missed its check: for six elements, differences between mean shifts were 0.32 V off, where 0.25 was allowed and predicting no change gives 0.44. That supports a large change's direction, and not its size. The other quantities are unchecked. No measured shift was compared for Eu. Measured with Ti alone, in other stacks: about +0.25 V for 1 nm of its oxide (Maeng et al., Applied Physics Letters 96, 082905, 2010).", "limits": "There is no silicon channel, gate metal or fixed charge, and the layer was put at the interface by hand. The potentials have no explicit long-range electrostatics. PET-MAD's energies favour large dipoles more than r²SCAN's do, so it probably exaggerates differences between layers. The slab's free faces can set its gap. The melt's height is fixed by an assumed volume for each oxide, which the added thickness mostly repeats.", "note": "This is one small glass. Its step scatters from glass to glass by 0.6 to 1.2 V, depending on the layer, so only the mean of many is a prediction. A state's shares are of its weight inside VASP's PAW spheres, and another division would give other shares.", "zero_of_the_shifts": "The blank only adds HfO₂ to HfO₂, which should shift nothing, yet its vacuum step lies 0.26 ± 0.05 V from that of the stack with no layer, for an unknown cause. So the zero of these shifts is unsure by about that much, and those from the blank were mostly more negative than the measured ones. This layer's mean shift is negative from the blank and positive from the stack with no layer, so the calculation doesn't show which way it moves a threshold.", "threshold_shift_of_all_cells_V": {"mean": -0.197, "standard_error": 0.057, "cells": 125, "mean_from_the_stack_with_no_layer": 0.061}, "r2SCAN": {"vacuum_step_hafnia_less_silica_eV": -1.975, "slab_gap_eV": 2.58, "highest_filled_state_shares": {"Si": 0.0, "O": 0.92, "Hf": 0.01, "Ti": 0.02, "Eu": 0.05}, "lowest_empty_state_shares": {"Si": 0.0, "O": 0.09, "Hf": 0.06, "Ti": 0.84, "Eu": 0.0}, "threshold_shift_V": 0.123, "largest_force_left_eV_per_angstrom": 0.17, "dopants": {"Eu": {"effective_coordination_number": 5.69, "oxygen_bond_angstrom": 2.32, "share_of_its_oxygens_on_Si": 0.42, "share_of_its_oxygens_on_Hf": 0.75}, "Ti": {"effective_coordination_number": 4.31, "oxygen_bond_angstrom": 1.865, "share_of_its_oxygens_on_Si": 0.29, "share_of_its_oxygens_on_Hf": 0.58}}, "Si_O_Si_bridges": 41, "oxygens_on_one_Si": 14, "O_O_bonds": 0}, "structure_from_the_learned_potentials": {"cell_angstrom": [10.5, 10.5, 29.0], "elements": "Si Si Si O O O O O Si O O O O O O O O O Si O Si O O O Si O O O O O Si O Si O O Si Si O Si Si Si O O O Si O O O Si O O Si O Si Si O O O O O O O O Si O O O Si Si O Si Si Hf O O Hf Hf O Hf O O O O O O Hf O Hf O Hf Hf O O Hf Hf O O O O Hf O O Hf O O O O Hf Hf Hf O Hf O O O O O Hf O O O O O Hf O Hf Hf O Hf O O O Hf O Hf O O O O O Hf O O O Ti Ti O O O O O Ti O Ti O Eu O O Eu Ti O O O Ti O O O", "tags": "10100011001001011011010010101011010110001111011001101101000110010101100012212221222112122222121212221112112111221111212111212122111122222121112111111111111111111111111", "positions_angstrom": [[5.092, 9.479, 10.568], [5.356, 6.507, 5.826], [5.498, 1.65, 9.159], [4.18, 5.397, 5.665], [1.628, 4.806, 5.593], [1.114, 8.47, 7.76], [4.846, 2.581, 10.295], [5.173, 4.215, 12.447], [8.049, 5.33, 6.038], [6.78, 2.412, 8.491], [6.755, 2.591, 16.006], [6.089, 2.103, 5.974], [2.906, 4.525, 7.889], [1.547, 0.837, 14.634], [0.042, 10.028, 5.961], [8.382, 3.069, 11.785], [5.605, 9.44, 12.086], [6.75, 5.894, 5.233], [2.885, 5.589, 9.119], [7.476, 0.72, 11.916], [1.043, 8.726, 6.168], [5.465, 8.12, 9.742], [2.514, 9.02, 5.608], [9.442, 9.755, 8.294], [0.453, 1.736, 9.482], [4.476, 9.098, 7.512], [3.473, 9.566, 10.528], [7.927, 3.803, 6.546], [1.682, 10.23, 12.336], [8.487, 1.21, 6.743], [0.266, 4.703, 10.406], [1.776, 0.97, 10.001], [0.017, 8.71, 8.918], [0.797, 6.478, 14.611], [3.513, 2.834, 5.952], [0.63, 0.234, 13.451], [8.849, 1.516, 11.691], [0.571, 7.324, 5.507], [4.574, 1.642, 6.325], [4.758, 7.742, 8.346], [4.26, 3.813, 11.131], [9.581, 1.268, 10.251], [5.804, 0.214, 9.805], [0.004, 9.469, 14.29], [0.358, 5.767, 5.946], [0.723, 3.262, 9.858], [0.822, 9.073, 10.246], [5.62, 6.753, 7.409], [9.351, 6.058, 8.472], [1.483, 5.688, 9.937], [9.312, 4.97, 9.651], [4.083, 9.208, 5.931], [4.035, 5.076, 10.146], [10.102, 6.806, 15.647], [9.804, 0.37, 7.165], [9.607, 7.435, 9.249], [4.896, 7.964, 5.207], [0.142, 5.61, 7.567], [4.504, 1.344, 7.93], [9.964, 1.175, 12.833], [10.47, 8.109, 16.539], [0.369, 1.413, 7.87], [4.37, 0.25, 5.507], [2.367, 6.621, 15.013], [9.456, 5.36, 5.211], [3.228, 5.89, 13.872], [3.315, 7.041, 8.512], [1.975, 10.075, 10.777], [6.526, 10.438, 13.0], [8.207, 6.273, 7.358], [3.06, 4.377, 6.266], [7.349, 2.369, 6.955], [6.384, 5.604, 18.31], [9.948, 5.195, 23.737], [6.452, 8.002, 23.792], [8.244, 8.182, 19.663], [1.202, 9.153, 23.361], [9.95, 10.444, 23.738], [8.199, 3.902, 23.366], [1.793, 9.45, 18.281], [1.2, 7.683, 21.971], [1.199, 5.158, 21.779], [2.949, 5.195, 23.733], [8.165, 9.541, 18.062], [8.159, 1.536, 18.349], [2.95, 1.319, 22.263], [7.476, 5.758, 12.953], [8.202, 9.152, 23.366], [6.447, 2.752, 23.793], [6.449, 1.316, 22.268], [1.2, 3.903, 23.361], [8.198, 2.431, 21.979], [8.179, 4.165, 17.996], [2.951, 6.569, 22.263], [8.132, 2.969, 19.765], [4.709, 10.408, 21.78], [6.785, 5.348, 16.085], [2.951, 8.005, 23.788], [4.706, 5.159, 21.781], [4.701, 3.902, 23.363], [3.046, 1.555, 20.076], [3.954, 3.096, 14.994], [1.175, 8.078, 19.694], [8.201, 7.682, 21.977], [8.66, 7.256, 14.991], [10.003, 9.29, 19.786], [8.199, 5.155, 21.783], [9.859, 0.362, 18.529], [9.924, 5.496, 18.471], [1.316, 9.806, 15.921], [4.703, 7.683, 21.975], [9.948, 1.316, 22.266], [4.541, 4.63, 18.159], [4.703, 1.794, 18.026], [10.134, 0.262, 16.587], [6.364, 1.654, 20.147], [8.2, 10.406, 21.783], [5.029, 1.577, 15.678], [6.45, 5.193, 23.74], [3.025, 7.429, 20.197], [5.166, 7.293, 17.992], [8.195, 6.739, 18.273], [1.199, 10.408, 21.779], [6.442, 0.294, 18.53], [9.953, 8.004, 23.789], [4.878, 8.156, 19.818], [4.704, 9.153, 23.364], [1.198, 2.432, 21.972], [1.193, 2.887, 19.712], [3.288, 0.227, 16.472], [1.253, 1.422, 18.325], [6.427, 4.122, 19.762], [6.452, 6.566, 22.267], [4.701, 2.433, 21.973], [9.95, 6.567, 22.265], [6.451, 10.443, 23.742], [2.952, 10.445, 23.731], [1.158, 4.051, 17.947], [2.948, 2.755, 23.787], [5.741, 7.62, 14.865], [4.64, 3.095, 19.636], [4.414, 9.788, 18.717], [9.951, 2.754, 23.79], [9.934, 6.852, 20.136], [2.602, 5.14, 18.059], [8.796, 4.49, 12.765], [7.502, 9.663, 13.97], [6.07, 10.359, 16.564], [5.511, 0.86, 13.91], [2.838, 4.086, 19.824], [9.79, 5.446, 16.46], [7.018, 6.497, 14.554], [1.298, 6.479, 18.511], [2.992, 0.522, 18.342], [2.769, 5.849, 16.398], [4.612, 8.689, 16.354], [2.902, 3.49, 12.017], [9.937, 1.62, 20.184], [8.582, 9.445, 15.697], [7.947, 3.89, 16.085], [6.434, 6.785, 20.133], [10.422, 4.884, 11.976], [9.924, 4.033, 19.855], [3.711, 4.146, 13.551], [8.824, 3.894, 14.491], [2.657, 8.216, 15.333], [6.56, 9.326, 19.955]]}, "structure_after_r2SCAN": {"cell_angstrom": [10.5, 10.5, 29.0], "elements": "Si Si Si O O O O O Si O O O O O O O O O Si O Si O O O Si O O O O O Si O Si O O Si Si O Si Si Si O O O Si O O O Si O O Si O Si Si O O O O O O O O Si O O O Si Si O Si Si Hf O O Hf Hf O Hf O O O O O O Hf O Hf O Hf Hf O O Hf Hf O O O O Hf O O Hf O O O O Hf Hf Hf O Hf O O O O O Hf O O O O O Hf O Hf Hf O Hf O O O Hf O Hf O O O O O Hf O O O Ti Ti O O O O O Ti O Ti O Eu O O Eu Ti O O O Ti O O O", "tags": "10100011001001011011010010101011010110001111011001101101000110010101100012212221222112122222121212221112112111221111212111212122111122222121112111111111111111111111111", "positions_angstrom": [[5.212, 9.445, 10.596], [5.356, 6.507, 5.826], [5.507, 1.632, 9.156], [4.18, 5.397, 5.665], [1.628, 4.806, 5.593], [1.114, 8.47, 7.76], [4.831, 2.566, 10.27], [5.482, 4.207, 12.308], [8.049, 5.33, 6.038], [6.78, 2.412, 8.491], [7.361, 2.514, 16.074], [6.089, 2.103, 5.974], [2.906, 4.525, 7.889], [1.984, 0.829, 14.621], [0.042, 10.028, 5.961], [8.574, 2.966, 11.97], [5.796, 9.372, 12.099], [6.75, 5.894, 5.233], [2.914, 5.586, 9.114], [7.762, 0.564, 11.991], [1.043, 8.726, 6.168], [5.533, 8.105, 9.718], [2.514, 9.02, 5.608], [9.442, 9.755, 8.294], [0.589, 1.718, 9.467], [4.476, 9.098, 7.512], [3.589, 9.511, 10.558], [7.927, 3.803, 6.546], [1.848, 10.29, 12.265], [8.487, 1.21, 6.743], [0.336, 4.693, 10.357], [1.94, 0.941, 9.89], [0.017, 8.71, 8.918], [1.386, 6.45, 14.718], [3.513, 2.834, 5.952], [0.961, 0.256, 13.501], [9.094, 1.432, 11.825], [0.571, 7.324, 5.507], [4.574, 1.642, 6.325], [4.758, 7.742, 8.346], [4.38, 3.826, 11.134], [9.82, 1.222, 10.384], [5.863, 0.227, 9.849], [0.439, 9.467, 14.378], [0.358, 5.767, 5.946], [0.836, 3.259, 9.825], [0.882, 9.094, 10.218], [5.62, 6.753, 7.409], [9.351, 6.058, 8.472], [1.505, 5.721, 9.902], [9.359, 4.956, 9.658], [4.083, 9.208, 5.931], [4.035, 5.074, 10.172], [10.698, 6.8, 15.759], [9.804, 0.37, 7.165], [9.612, 7.433, 9.261], [4.896, 7.964, 5.207], [0.142, 5.61, 7.567], [4.504, 1.344, 7.93], [10.186, 1.15, 13.019], [11.081, 8.124, 16.616], [0.369, 1.413, 7.87], [4.37, 0.25, 5.507], [2.956, 6.638, 15.096], [9.456, 5.36, 5.211], [3.819, 5.89, 13.969], [3.315, 7.041, 8.512], [2.093, 10.058, 10.71], [6.84, 10.222, 13.046], [8.207, 6.273, 7.358], [3.06, 4.377, 6.266], [7.349, 2.369, 6.955], [7.035, 5.574, 18.449], [10.618, 5.166, 23.824], [7.121, 7.973, 23.88], [8.905, 8.143, 19.78], [1.872, 9.124, 23.449], [10.62, 10.416, 23.825], [8.869, 3.874, 23.453], [2.501, 9.376, 18.379], [1.87, 7.654, 22.058], [1.868, 5.13, 21.866], [3.619, 5.167, 23.82], [8.785, 9.504, 18.201], [8.785, 1.493, 18.452], [3.62, 1.291, 22.35], [7.781, 5.726, 13.1], [8.872, 9.123, 23.453], [7.117, 2.724, 23.88], [7.119, 1.287, 22.355], [1.869, 3.874, 23.448], [8.867, 2.403, 22.067], [8.85, 4.108, 18.119], [3.621, 6.54, 22.35], [8.792, 2.919, 19.862], [5.378, 10.38, 21.867], [7.386, 5.294, 16.29], [3.621, 7.977, 23.875], [5.375, 5.131, 21.868], [5.37, 3.874, 23.45], [3.701, 1.525, 20.177], [4.616, 3.074, 15.053], [1.846, 8.026, 19.785], [8.87, 7.653, 22.064], [9.232, 7.21, 15.127], [10.675, 9.234, 19.85], [8.869, 5.127, 21.87], [10.465, 0.315, 18.625], [10.572, 5.452, 18.585], [1.841, 9.826, 15.921], [5.372, 7.655, 22.062], [10.618, 1.288, 22.353], [5.198, 4.587, 18.277], [5.346, 1.76, 18.126], [10.714, 0.251, 16.691], [7.014, 1.614, 20.246], [8.869, 10.378, 21.87], [5.585, 1.519, 15.781], [7.119, 5.164, 23.827], [3.689, 7.402, 20.306], [5.818, 7.236, 18.164], [8.844, 6.686, 18.418], [1.868, 10.38, 21.866], [7.077, 0.244, 18.648], [10.623, 7.976, 23.876], [5.544, 8.132, 19.948], [5.374, 9.124, 23.451], [1.868, 2.403, 22.059], [1.843, 2.842, 19.798], [3.86, 0.266, 16.544], [1.878, 1.354, 18.448], [7.089, 4.073, 19.866], [7.121, 6.538, 22.354], [5.37, 2.405, 22.061], [10.619, 6.539, 22.352], [7.12, 10.414, 23.829], [3.621, 10.417, 23.819], [1.826, 3.996, 18.038], [3.618, 2.726, 23.874], [6.277, 7.539, 15.101], [5.297, 3.055, 19.732], [5.074, 9.754, 18.824], [10.62, 2.726, 23.878], [10.595, 6.813, 20.24], [3.269, 5.102, 18.149], [9.068, 4.437, 12.85], [7.853, 9.383, 13.937], [6.706, 10.327, 16.675], [5.943, 0.664, 14.068], [3.486, 4.037, 19.917], [10.438, 5.448, 16.601], [7.566, 6.445, 14.746], [1.941, 6.421, 18.633], [3.615, 0.485, 18.443], [3.43, 5.944, 16.514], [5.116, 8.644, 16.544], [3.165, 3.504, 12.212], [10.584, 1.567, 20.277], [9.019, 9.458, 15.737], [8.54, 3.824, 16.217], [7.099, 6.758, 20.262], [10.598, 4.854, 11.953], [10.591, 3.978, 19.958], [4.206, 4.12, 13.615], [9.353, 3.964, 14.597], [3.19, 8.256, 15.348], [7.218, 9.286, 20.076]]}, "run_times": ["melt and quench of 2 cells with the learned potential PET-MAD, 64 runs (167 atoms): 2,162 to 5,588 s each on 4 vCPUs (AMD EPYC, Intel Xeon).", "r²SCAN relaxation in VASP, 128 runs (167 atoms): 905 to 18,581 s each on 16 vCPUs (AMD EPYC, Intel Xeon).", "HSE06 single point in VASP, 4 runs (167 atoms): 1,545 to 2,309 s each on 16 vCPUs (AMD EPYC)."]}